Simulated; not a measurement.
{"formula": "Sc5Co4Si10", "space_group": "P4/mbm", "property": "electron–phonon coupling and superconductivity", "method": {"name": "Harmonic phonons and their coupling to the electrons by linear response in PBEsol, without spin–orbit coupling, and then the isotropic Eliashberg equations, with an assumed μ* of 0.13, the conventional value (arXiv:cond-mat/9604124), which we take at the phonons' root mean square energy", "program": "dft", "known_error": "In our tests on 33 superconductors, which were without spin–orbit coupling, it missed the measured transition temperatures by a factor of about two on average, and 19 values of λ that are inferred from experiment by a factor of 1.4."}, "notes": ["The mesh of phonons stands for a supercell 12 Å wide. The electrons' smearing of 0.4 eV, with which the phonons were calculated, can hide a weak charge-density wave. For the sums over the Fermi surface, the phonons and their coupling were interpolated onto a much denser mesh.", "Our own script gets the gap at 0 K, which is Δ and not 2Δ, from the isotropic transition by Mitrović's fit, the coherence length from that gap, and the penetration depth from λ and the plasma energy, as means over directions for a crystal without defects.", "It's in PBEsol since the DFT code's linear response in r²SCAN, as we've set it up, could have outlasted the time that we give a run.", "The remaining notes are on the crystal's structure and ground state.", "r²SCAN puts the magnetic metals Cr, Fe and Co too low in energy beside many of their compounds, so one that has been made can seem unstable, most of all where that element is among its competing phases."], "caution": "Some of these results are doubtful; see the notes after them.", "values": {"electron_phonon_coupling_lambda": 0.55, "lambda_by_the_element_that_moves": {"Sc": 0.17, "Co": 0.1, "Si": 0.28}, "three_lowest_branches_share_of_lambda_percent": 16, "most_strongly_coupled_share_of_the_zone_that_gives_half_of_lambda_percent": 48, "superconducting_temperature_K": 2.3, "superconducting_temperature_at_other_mu_star_K": {"0.10": 3.6, "0.16": 1.3}, "superconducting_temperature_anisotropic_K": 2.8, "superconducting_temperature_by_mcmillans_formula_K": 2.6, "superconducting_temperature_by_allen_and_dynes_formula_K": 2.7, "superconducting_gap_meV": 0.35, "gap_spread_percent": 90, "london_penetration_depth_nm": 84, "coherence_length_nm": 130, "sommerfeld_coefficient_with_phonon_enhancement_mJ_per_K2_per_mol_of_formula_units": 30, "states_of_both_spins_at_fermi_level_per_eV_per_atom": 0.43, "plasma_energy_eV": 2.9, "root_mean_square_fermi_speed_1e6_m_per_s": 0.33, "coupling_weighted_logarithmic_mean_phonon_energy_meV": 19, "coupling_weighted_root_mean_square_phonon_energy_meV": 24, "lambda_times_mean_square_phonon_energy_meV2": 310, "phonon_energy_below_which_half_of_lambda_lies_meV": 20, "highest_phonon_energy_meV": 62}, "measured": ["Measured: superconducting temperature 5 K (tP38 (Co4Sc5Si10 type))."], "structure": {"cell": {"a": 11.944, "c": 3.917}, "sites": [["Sc", "2a", 0, 0, 0], ["Sc", "4h", 0.1114, 0.6114, 0.5], ["Sc", "4h", 0.3233, 0.8233, 0.5], ["Co", "8i", 0.0251, 0.2455, 0], ["Si", "4g", 0.4314, 0.9314, 0], ["Si", "8i", 0.1558, 0.8015, 0], ["Si", "8j", 0.0009, 0.1652, 0.5]], "relaxed_in": "r²SCAN", "starting_structure": "a measured one from the Crystallography Open Database"}, "ground_state": {"method": "r²SCAN", "program": "dft", "energy_above_hull_meV_per_atom": 11, "magnetic_order": "none"}, "notes_on_the_results": {"notes": ["The values aren't for the structure given, but for the one to which it relaxes again in PBEsol, where its volume is 1.5% smaller.", "The anisotropic transition temperature is from equations that let the gap vary over the Fermi surface, and follow the density of states away from the Fermi level. At a quarter of that temperature, the middle 90% of the states at the Fermi level have gaps of 0.20 to 0.55 meV, a spread of 90% of their mean.", "With an eighth of the points on the mesh for the Fermi surface, λ comes out 2% lower, and the transition 0.1 K lower. The full mesh's density of states is within 3% of the converged one. The phonons' own mesh wasn't refined. The phonons were calculated directly at none of the wavevectors that would double the primitive cell, so an instability there could be missed."]}, "run_times": {"this_property": ["PBEsol single point (38 atoms, 16 k-points): 17 s on 4 vCPUs (AMD EPYC).", "PBEsol single point (38 atoms, 162 k-points): 27 s on 16 vCPUs (Intel Xeon).", "PBEsol relaxation (38 atoms, 80 k-points, 5 steps): 19 s on 16 vCPUs (AMD EPYC).", "PBEsol DFPT electron–phonon coupling with its ground state, Boltzmann resistivity and Eliashberg equations (38 atoms, 81 k-points, 3-point q-mesh, 1,536-point fine k- and q-mesh): 52 min on 60 vCPUs (AMD EPYC).", "Together these used 52 vCPU-hours."]}}